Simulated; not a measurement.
{"formula": "ScPdZn2", "space_group": "Cmcm", "property": "plasma frequency and Fermi velocity", "method": {"name": "r²SCAN", "program": "The DFT code and BoltzTraP2 26.3.1", "known_error": "In our tests on 28 metals, its plasma frequencies missed the measured ones by 13% in the median and were mostly too high, most of all in the magnets Fe and FeSn, at 1.7 and 2.6 times the measured."}, "notes": ["BoltzTraP2 interpolated the bands from 1856 irreducible k-points. The sums over the Fermi surface are at 300 K, without spin–orbit coupling. The plasma frequency is Drude's, unscreened. All electrons are taken to have one mean free path λ, which isn't calculated. Correlations that make electrons heavier are left out."], "values": {"plasma_frequency_eV": 4.52, "rms_fermi_velocity_1e5_m_per_s": 4.99, "resistivity_times_mean_free_path_1e-16_ohm_m2": 12.8, "lowest_plasma_frequency_eV": 3.15, "highest_plasma_frequency_eV": 5.23, "resistivity_times_mean_free_path_along_best_axis_1e-16_ohm_m2": 10.4, "resistivity_times_mean_free_path_along_worst_axis_1e-16_ohm_m2": 23.5}, "structure": {"cell": {"a": 4.213, "b": 9.129, "c": 6.912}, "sites": [["Sc", "4c", 0, 0.0745, 0.25], ["Pd", "4c", 0, 0.7819, 0.25], ["Zn", "8f", 0, 0.3694, 0.0604]], "relaxed_in": "r²SCAN", "starting_structure": "a calculated one from the Alexandria database"}, "ground_state": {"method": "r²SCAN", "program": "dft", "energy_above_hull_meV_per_atom": 34, "magnetic_order": "none"}, "notes_on_the_results": {"notes": ["The plasma frequency is 5.23 eV along c, 4.89 along a and 3.15 along b, with a root mean square of 4.52. On their own k-mesh, these sums have 0.52 states per eV and atom at the Fermi level.", "The resistivity times λ is 10.4 × 10⁻¹⁶ Ω m² along c, 10.5 along a and 23.5 along b, with a harmonic mean of 12.8."]}, "run_times": {"this_property": ["r²SCAN single point with band energies (8 atoms, 400 k-points, bands at 120 k-points): 22 s on 4 vCPUs (AMD EPYC).", "r²SCAN single point with band energies, 6 runs (8 atoms, 400 k-points): from 7 s (bands at 320 k-points) to 19 s (bands at 1,856 k-points) on 16 vCPUs (AMD EPYC), summing to 70 s.", "BoltzTraP2, band interpolation and Boltzmann transport, 4 runs (8 atoms, 6 bands): from 5 s (120 irreducible k-points) to 24 s (1,856 irreducible k-points) on 4 vCPUs (Intel Xeon), summing to 42 s.", "Together these used 23 vCPU-minutes."]}}